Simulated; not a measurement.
{"formula": "TiCl4", "space_group": "P2_1/c", "property": "relaxed structure and ground state", "method": {"name": "BLYP", "program": "dft", "in_general": "The crystal is relaxed with density functional theory in a plane-wave PAW code, using BLYP, a GGA functional, with spin. DFT starts from a learned potential's guess (PET-MAD or PET-OMat) where that lies near the starting structure, and from the starting structure too where the guess goes far. A few collinear magnetic orders are tried wherever a moment survives, and the relaxation keeps the starting symmetry unless such an order lowers it. All this is at 0 K, for perfectly ordered crystals, without zero-point energy, spin–orbit coupling, a Hubbard U or long-range dispersion forces."}, "caution": "Some of these results are doubtful; see the notes after them.", "structure": {"cell": {"a": 17.601, "b": 11.606, "c": 17.639, "beta": 102.08}, "sites": [["Ti", "4e", 0.2464, 0.0396, 0.3229], ["Cl", "4e", 0.1474, 0.0431, 0.2232], ["Cl", "4e", 0.2085, 0.5323, -0.0755], ["Cl", "4e", 0.2901, 0.284, 0.8491], ["Cl", "4e", 0.3396, 0.5686, 0.7949]], "relaxed_in": "BLYP", "starting_structure": "a measured one from the Crystallography Open Database", "before_relaxation": {"space_group": "P2_1/c", "cell": {"a": 9.67, "b": 6.474, "c": 9.682, "beta": 102.17}, "sites": [["Ti", "4e", 0.2491, 0.0767, 0.3667], ["Cl", "4e", 0.0686, 0.0749, 0.1911], ["Cl", "4e", 0.1932, 0.5797, 0.0447], ["Cl", "4e", 0.3102, 0.1077, 0.9235], ["Cl", "4e", 0.4228, 0.5833, 0.8043]]}}, "values": {"volume_Å3_per_atom": 176.18, "density_g_per_cm3": 0.36, "formation_energy_eV_per_atom": -1.767, "band_gap_eV": 3.5, "least_direct_gap_eV": 3.5, "magnetic_order": "none"}, "measured": ["The calculation began from the structure of COD 2201249 (Dawson et al., Acta Crystallographica E, 2002, doi:10.1107/S1600536802016665)."], "notes_on_the_results": {"notes": ["Relaxed TiCl₄: space group P2_1/c, 20 atoms in the primitive cell, 176.18 Å³ per atom, 0.36 g/cm³", "Neighbours: Ti has 4 Cl at 2.20 Å [TiCl₄ tetrahedron]. Cl1 has 1 Ti at 2.20 Å. Cl2 has 1 Ti at 2.20 Å. Cl3 has 1 Ti at 2.20 Å. Cl4 has 1 Ti at 2.20 Å.", "The strongest bonds, judged by their lengths, form separate TiCl₄ groups, and the shortest contact between those is Cl–Cl at 7.88 Å.", "DFT ends in this structure from a learned potential's guess, which lay near the starting structure.", "Formation energy: −1.767 eV per atom, from hcp Ti (space group P6_3/mmc) and Cl₂ molecules.", "Magnetism: no moments survive from a start with parallel spins.", "Band gap (BLYP): 3.50 eV, direct, at the zone-boundary point k = (0.5, 0, 0). The valence bands are as high at Γ, to within 0.01 eV. Here k is in the reciprocal axes of the conventional cell."], "on_the_method": {"caveats": ["Its layers, chains or molecules are all but unbound in this functional, so its volume probably depends on where the relaxation stopped."]}}, "run_times": {"this_calculation": ["BLYP single point (20 atoms, 18 k-points, spin-polarised): 13 s on 4 vCPUs (AMD EPYC).", "BLYP relaxation, 3 runs (20 atoms): from 6 s (4 k-points, 2 steps) to 1.9 min (18 k-points, 26 steps) on 16 vCPUs (AMD EPYC), summing to 2.2 min.", "BLYP single point with band energies, 2 runs (20 atoms, 4 k-points): 25 s (bands at 33 k-points) and 26 s (bands at 37 k-points) on 16 vCPUs (AMD EPYC).", "Together these used 49 vCPU-minutes."]}}